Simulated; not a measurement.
{"formula": "Ba2LaYSe4", "space_group": "P2/m", "property": "relaxed structure and formation energy", "method": {"name": "r²SCAN+rVV10", "program": "dft"}, "notes": ["A learned potential took the relaxation's first steps, and DFT finished it. No distortion of lower symmetry was looked for, except any that an order of spins or orbitals brings, so the crystal may be unstable against one.", "The hull is built from a list of measured and predicted phases of these elements, in the same method. Most of those were relaxed by a learned potential and then loosely by DFT, which in a few left the potential's cell as it was.", "In our tests the cohesive energies of 22 transition metals missed by 0.4 eV per atom on average, and a compound carries its elements' errors in proportion.", "The states at the Fermi level are averaged over about 0.1 eV.", "A label such as Ba1 counts that element's sites, in the structure's order.", "The formation energy is relative to bcc Ba, double hcp La, hcp Y (ferromagnetic in r²SCAN+rVV10, unlike the real metal; the moments lower that metal by about 40 meV per Y atom) and trigonal Se.", "Our list of phases has no other structure of this formula, so none was compared."], "structure": {"cell": {"a": 7.53, "b": 4.338, "c": 7.773, "beta": 108.7}, "sites": [["Ba", "1a", 0, 0, 0], ["Ba", "1e", 0.5, 0.5, 0], ["La", "1f", 0, 0.5, 0.5], ["Y", "1g", 0.5, 0, 0.5], ["Se", "2m", 0.251, 0, 0.723], ["Se", "2n", 0.2701, 0.5, 0.2823]], "relaxed_in": "r²SCAN+rVV10", "before_relaxation": {"source": "a calculated one from the Alexandria database", "space_group": "P2/m", "cell": {"a": 7.585, "b": 4.383, "c": 7.839, "beta": 108.82}, "sites": [["Ba", "1a", 0, 0, 0], ["Ba", "1e", 0.5, 0.5, 0], ["La", "1f", 0, 0.5, 0.5], ["Y", "1g", 0.5, 0, 0.5], ["Se", "2m", 0.2498, 0, 0.7211], ["Se", "2n", 0.2696, 0.5, 0.2836]]}}, "values": {"formation_energy_eV_per_atom": -2.252, "energy_above_hull_meV_per_atom": 28, "cohesive_energy_eV_per_atom": 5.23, "band_gap_eV": 0.0, "states_at_fermi_level_per_eV_per_atom": 0.4, "unenhanced_sommerfeld_coefficient_mJ_per_K2_per_mol_of_atoms": 0.95, "density_g_per_cm3": 5.65, "volume_Å3_per_atom": 30.06, "magnetic_order": "none", "dimensions_of_bonding": 3, "is_polar": false, "nearest_neighbours_Å": {"Y–Se": 2.93, "La–Se": 3.03, "Ba–Se": 3.2}, "neighbours": {"Ba1": "6 Se at 3.29 Å [BaSe₆ octahedron, angles 83 to 97°]", "Ba2": "6 Se at 3.20 Å [BaSe₆ octahedron, angles 82 to 98°]", "La": "6 Se at 3.03 Å [LaSe₆ octahedron, angles 85 to 95°]", "Y": "6 Se (2 at 2.93 and 4 at 2.95 Å) [YSe₆ octahedron, angles 85 to 95°]", "Se1": "1 Y at 2.93 Å, 2 La at 3.03 Å and 3 Ba (2 at 3.20 and 1 at 3.29 Å)", "Se2": "2 Y at 2.95 Å, 1 La at 3.03 Å and 3 Ba (1 at 3.20 and 2 at 3.29 Å)"}, "lowest_mixture_of_other_formulas": [{"formula": "BaSe", "space_group": "Fm-3m", "share_of_atoms": 0.5, "formation_energy_eV_per_atom": -2.395, "structure_is_from": "the Materials Project"}, {"formula": "LaYSe2", "space_group": "R-3m", "share_of_atoms": 0.5, "formation_energy_eV_per_atom": -2.164, "structure_is_by_analogy": true}], "energy_above_that_mixture_meV_per_atom": 28}, "notes_on_the_results": {"notes": ["Through its 6 Se, Ba1 shares edges with 6 Ba, 4 La and 2 Y, and corners with 6 Y. Through its 6 Se, Ba2 shares edges with 6 Ba, 2 La and 4 Y, and corners with 6 La. Through its 6 Se, La shares edges with 6 Ba, 2 La and 4 Y, and corners with 6 Ba. Through its 6 Se, Y shares edges with 6 Ba, 4 La and 2 Y, and corners with 6 Ba.", "No lower state came from starting with parallel spins."], "on_the_method": {"known_error": "On compounds with a large volume per atom in our tests, it missed measured formation enthalpies by 0.06 eV per atom and volumes by 1.7% on average. Its competing phases and elements may have used any of our builds. Put on one zero, their energies agreed within 0.13 meV per atom in nine of ten, but about one magnetic run in fifty ended in another state."}}, "run_times": {"relaxation_and_ground_state": ["The learned potential PET-MAD, first guess at the structure, which DFT may not use (8 atoms): 15 s on 4 vCPUs (AMD EPYC).", "r²SCAN+rVV10 single point, 2 runs (8 atoms): 14 s (140 k-points, light settings) and 16 s (36 k-points, spin-polarised) on 4 vCPUs (AMD EPYC).", "r²SCAN+rVV10 single point, 3 runs (8 atoms): from 7 s (140 k-points, spin-polarised, light settings) to 10 s (384 k-points) on 16 vCPUs (AMD EPYC), summing to 26 s.", "r²SCAN+rVV10 relaxation, 2 runs (8 atoms): 13 s (168 k-points, 5 steps) and 17 s (384 k-points, 4 steps) on 16 vCPUs (AMD EPYC).", "r²SCAN+rVV10 single point with band energies (8 atoms, 200 k-points, bands at 269 k-points): 11 s on 16 vCPUs (AMD EPYC).", "Together these used 21 vCPU-minutes."]}}